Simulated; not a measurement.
{"formula": "Sr2MgIr", "space_group": "R3m", "property": "optical response and colour of a metal", "method": {"name": "r²SCAN+rVV10", "program": "dft", "known_error": "In our tests on 21 metals, its reflectance near 633 nm missed the measured one by 4 percentage points in the median, but by 19 to 28 in copper, TiN and AuAl₂, and in an earlier test by 38 in VN."}, "notes": ["The spectrum is that of independent particles, without local fields or spin–orbit coupling. The free electrons' damping isn't calculated, but taken as 0.1 eV. The transitions between bands are smeared by 0.1 eV, and their lifetimes, which would smooth peaks and dips, are left out.", "A reflectance is a flat surface's at normal incidence, and the colour is that of its mirror reflection in daylight. They and ε are means over polarisations. The film is free-standing and has that mean ε, and the sunlight is AM1.5G. The sphere is far smaller than the wavelength, and a value for a range is a mean over photon energy. The dip is the lowest clear local minimum from 390 to 750 nm, and its place is only rough.", "Local fields would change ε most for light polarised perpendicular to its layers.", "The lowest plasmon is taken as the first energy at which ε₁ rises through zero with an ε₂ under 2, or under 5 if that zero is sharp. The strongest peak of energy loss can lie far higher."], "values": {"unscreened_plasma_energy_of_free_electrons_eV": 3.62, "least_unscreened_plasma_energy_over_polarisations_eV": 3.52, "polarisation_of_plasmon_and_onset": "none, as they are those of the mean ε", "lowest_plasmon_eV": 5.8, "interband_onset_eV": null, "reflectance_percent": {"450 nm": 50, "550 nm": 46, "633 nm": 54, "650 nm": 53}, "permittivity_at_633_nm": {"ε1": -4.4, "ε2": 13}, "dip_in_reflectance": {"wavelength_nm": 510, "reflectance_percent": 42}, "interband_ε2": {"0.5 eV": 14, "0.75 eV": 24, "1 eV": 21, "1.25 eV": 16, "1.5 eV": 14, "2 eV": 12, "3 eV": 6.7, "5 eV": 2.0}, "plasmonic_quality_−ε1/ε2_at_633_nm": 0.32, "colour_CIELAB": {"L*": 75, "a*": 8, "b*": -1, "C*": 8}, "sunlight_absorbed_by_an_opaque_piece_percent": 47, "daylight_through_a_10_nm_film_percent": 41, "width_of_hyperbolic_range_eV": 0.0, "absorption_of_a_small_sphere_in_water_um2_per_um3": {"400 to 700 nm": 27, "700 to 1350 nm": 9.3}, "mean_interband_ε2_from_800_to_2500_nm": 19}, "structure": {"cell": {"a": 4.485, "c": 23.562}, "sites": [["Sr", "3a", 0, 0, 0], ["Sr", "3a", 0, 0, 0.1693], ["Mg", "3a", 0, 0, 0.4179], ["Ir", "3a", 0, 0, 0.7516]], "relaxed_in": "r²SCAN+rVV10", "starting_structure": "a calculated one from the Alexandria database"}, "ground_state": {"method": "r²SCAN+rVV10", "program": "dft", "energy_above_hull_meV_per_atom": 73, "magnetic_order": "none"}, "notes_on_the_results": {"notes": ["The free electrons' plasma energy is 3.62 eV (3.5 across c and 3.8 along c). The mean ε₁ first rises through zero at 0.72 eV, but with an ε₂ of 25 that is too damped to count as a plasmon. The lowest zero that is sharp, or has little loss, is the plasmon at 5.80 eV. By axis, the lowest plasmons are: 5.82 eV (a zero at 0.66 eV is too damped) across c and 4.45 eV (a zero at 2.33 eV is too damped) along c.", "Up to 8 eV, the mean ε₂ of the transitions between bands has a local peak of 28 at 0.8 eV. It is already over 1 at 0.3 eV, the lowest energy that is looked at, so no onset is given. A clear window, in which it stays under 1 just above the plasmon, is looked for only where the plasmon lies under 5 eV.", "At 633 nm, by axis, ε is −5.7 + 16i across c and −1.7 + 9.0i along c. Depending on the polarisation, it reflects 58% across c and 45% along c, a contrast of 13 points.", "Between 0.5 and 5 eV, a small sphere of it in water absorbs with its most prominent peak at 4.36 eV, where its cross-section for each volume is 151 μm² per μm³ and ε is −2.7 + 2.2i for the polarisation that absorbs most. The sphere's plasmon needs ε₁ near −3.5 and a small ε₂.", "From 5.93 eV to 7.03 eV, ε₁ is negative for one polarisation and positive for another, and that is the widest of several such stretches. But to count as hyperbolic it has to be larger in size than ε₂ in both, and no such range is 0.05 eV wide. Within that stretch it comes nearest at 6.40 eV, where ε is 0.40 + 1.8i across c and −0.88 + 2.5i along c."]}, "run_times": {"this_property": ["r²SCAN+rVV10 single point with independent-particle optics (4 atoms, 500 k-points, 76 bands, k·p interpolation between the k-points): 57 s on 4 vCPUs (AMD EPYC)."]}}